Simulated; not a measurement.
{"formula": "RbAgB2Br8", "space_group": "R-3", "property": "spin–orbit splittings at the band edges", "method": {"name": "r²SCAN with spin–orbit coupling", "program": "dft", "known_error": "In our tests on 11 semiconductors with no atom heavier than tellurium, r²SCAN's split-off energies were typically 5% under the measured ones (in Carrier and Wei, arXiv:cond-mat/0403409), while its gaps are usually too narrow, and its spin splittings have had only one test against measurement (Sakano et al., arXiv:1205.3005)."}, "notes": ["The bands, and so the gap, were made self-consistent with spin–orbit coupling, with no atom moved.", "The crystal has an inversion, which with time reversal keeps every level twofold, so no band's spins are split.", "Coordinates of k are in the reciprocal axes of the conventional cell.", "The remaining notes are on the crystal's structure and ground state.", "r²SCAN+rVV10 puts Cu's and Ag's filled d levels too high, so such a compound's gap is typically 1 to 2 eV too narrow, and can close."], "values": {"r²SCAN_gap_without_the_coupling_eV": 3.91, "r²SCAN_gap_with_the_coupling_eV": 3.88, "valence_top_at": "zone-boundary point k = (0.5, 0, 0.5)", "conduction_bottom_at": "Γ", "valence_spin_splitting_meV": 0, "valence_spin_splitting_coefficient_α_eV_Å": 0, "conduction_spin_splitting_meV": 0, "conduction_spin_splitting_coefficient_α_eV_Å": 0}, "structure": {"cell": {"a": 6.373, "c": 27.741}, "sites": [["Rb", "3a", 0, 0, 0], ["Ag", "3b", 0, 0, 0.5], ["B", "6c", 0, 0, 0.2518], ["Br", "6c", 0, 0, 0.3244], ["Br", "18f", 0.0181, 0.3103, 0.772]], "relaxed_in": "r²SCAN+rVV10", "starting_structure": "a calculated one from the Alexandria database"}, "ground_state": {"method": "r²SCAN+rVV10", "program": "dft", "energy_above_hull_meV_per_atom": 7, "magnetic_order": "none"}, "notes_on_the_results": {"notes": ["Without the coupling, neither edge is a threefold level that lies clear of the other bands, so no split-off energy is given."]}, "run_times": {"this_property": ["r²SCAN single point, 2 runs (12 atoms): 8 s (32 k-points) and 17 s (196 k-points) on 4 vCPUs (Intel Xeon).", "r²SCAN single point with band energies, 2 runs (12 atoms, 32 k-points): 15 s (bands at 25 k-points) and 25 s (bands at 51 k-points) on 4 vCPUs (Intel Xeon).", "r²SCAN+SOC single point with band energies (12 atoms, 32 k-points, with a search for the band edges over many further k-points): 12 s on 16 vCPUs (Intel Xeon).", "Together these used 7.5 vCPU-minutes."]}}